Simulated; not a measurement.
{"formula": "Cs2MgPd3F12", "space_group": "R-3m", "property": "orbital make-up of the electronic states", "method": {"name": "r²SCAN, with Löwdin's projections of the states", "program": "our DFT code", "known_error": "In our tests on 61 crystals, our DFT code and VASP agreed within 0.05 eV on a centre and 1 point on a share nine times in ten, but another choice of orbitals often changes a share by 10 to 60% of itself, and typically moves a centre by 0.1 eV, or by 0.3 for an early metal's d and 0.7 for a metal's p."}, "notes": ["Our DFT code projects the states on free atoms' orbitals, made orthogonal by Löwdin's method, and our own script averages over energy, so counts and shares are approximate.", "A shell's centre is the mean energy of the middle 80% of its filled states, over all its element's atoms, and its marks are the means around their 10% and 90% points. Its count includes its share of the bonds, so a formally empty shell has one too.", "What a shell has below the lowest energy that is counted, as in the 2s bands of N, O and F, is left out, so its count can be short.", "Energies are from the Fermi level, and states are counted down to −12 eV, or −17 for Cs 5p. A shell may have gaps between its marks, so its centre is a mean and needn't be a level. Weight in a distant band can pull a mark far out, and the centre too.", "Densities of states are of both spins, and are converged to about 5%, except beside narrow peaks and in dips. Those at the Fermi level are averaged over about 0.1 eV, so beside a steep edge they take in its tail.", "The empty d shell of Cs isn't projected on, though those of Ca, Sr and Ba are. So the other atoms' figures take in part of that weight, and can read up to about a fifth higher than they would beside one of those three.", "The rest of the states lies in shells that aren't named, such as most elements' outer s, or in no orbital, as between the atoms. Most metals' empty p shells aren't projected on, so their neighbours' counts and shares take in part of that weight.", "These states are calculated without spin–orbit coupling, which would split Cs 5p.", "The remaining notes are on the crystal's structure and ground state.", "Without a U, r²SCAN can turn an insulating oxide or halide with moments into a metal.", "r²SCAN can give a metal moments that are too large, or that the real one lacks, and can choose the wrong order."], "caution": "The crystal's structure or ground state is in some doubt; see the notes after the results.", "values": {"filled_shells": {"Cs 5p": {"electrons_per_atom": 6.0, "centre_eV": -7.26, "lower_mark_eV": -7.4, "upper_mark_eV": -6.6}, "Pd 4d": {"electrons_per_atom": 8.0, "centre_eV": -3.05, "lower_mark_eV": -6.4, "upper_mark_eV": -1.0}, "F 2p": {"electrons_per_atom": 5.7, "centre_eV": -4.49, "lower_mark_eV": -6.4, "upper_mark_eV": -2.5}}, "states_at_the_fermi_level_per_eV_per_atom": 0.063, "mean_states_per_eV_per_atom_in_ranges_from_the_fermi_level": {"−1.5 to 0 eV": 0.29, "−0.3 to 0 eV": 0.17, "0 to 0.3 eV": 0.063, "0 to 1.5 eV": 0.18}, "shares_at_the_fermi_level_percent": {"Pd 4d": 56, "F 2p": 39, "the rest": 5}, "states_at_the_fermi_level_per_eV_per_atom_of_its_element": {"Pd 4d": 0.21, "F 2p": 0.037}}, "structure": {"cell": {"a": 7.657, "c": 17.861}, "sites": [["Cs", "6c", 0, 0, 0.3665], ["Mg", "3a", 0, 0, 0], ["Pd", "9d", 0.5, 0, 0.5], ["F", "18h", 0.1318, 0.8682, 0.1966], ["F", "18h", 0.1257, 0.8743, 0.941]], "relaxed_in": "r²SCAN", "starting_structure": "a calculated one from the Alexandria database"}, "ground_state": {"method": "r²SCAN", "program": "our DFT code", "energy_above_hull_meV_per_atom": 31, "magnetic_order": "antiferromagnetic", "kind_of_order_is_decided_in_this_method": false}, "notes_on_the_results": {"notes": ["Within 1.5 eV of the Fermi level the density of states, per eV and atom and averaged over about 0.1 eV, is highest (0.90) at −1.45 eV. It stays above half of that from −2.18 to −1.27 eV, which reaches beyond those 1.5 eV. Within 1.5 eV of the Fermi level it is lowest (0.029) at +0.80 eV.", "The remaining notes are on the crystal's structure and ground state.", "The magnetic order is undecided, since the lowest states are too close to rank with confidence.", "In its magnetic order, a distortion strains the crystal by up to 1.9% and shifts atoms by up to 0.09 Å, which is averaged out in the structure that is given."]}, "run_times": {"this_property": ["Our DFT code, r²SCAN single point with density of states (36 atoms, 6×6×6 k-mesh, 10×10×10 k-mesh for the density of states, spin-polarised): 7.6 min on 16 vCPUs (Intel Xeon)."]}}